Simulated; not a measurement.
{"formula": "Sr2CaAl2As4", "space_group": "C2/m", "property": "refractive index and optical absorption", "method": {"name": "r²SCAN+rVV10 by independent particles, moved to HSE06's gap, without excitons, local fields, phonons or spin–orbit coupling", "program": "dft", "known_error": "In our tests on 54 crystals with direct gaps over 1.2 eV, it missed the refractive index measured below the gap by 3% on average, while Abbe numbers were about a quarter too high, and absorption near the edge was often only half the measured."}, "notes": ["Coordinates of k are in the reciprocal axes of the conventional cell."], "caution": "Some of these results are doubtful; see the notes after them.", "structure": {"cell": {"a": 15.612, "b": 4.059, "c": 7.527, "beta": 109.82}, "sites": [["Sr", "4i", 0.1222, 0, 0.5422], ["Ca", "2a", 0, 0, 0], ["Al", "4i", 0.3291, 0, 0.0195], ["As", "4i", 0.2133, 0, 0.1954], ["As", "4i", 0.4751, 0, 0.2601]], "relaxed_in": "r²SCAN+rVV10", "starting_structure": "a calculated one from the Alexandria database"}, "values": {"refractive_index_at_long_wavelengths": 3.05, "electronic_permittivity": 9.29, "refractive_index_at_589_nm": 3.73, "refractive_index_at_589_nm_by_polarisation": {"along b": 3.33, "at 17° from a": 3.55, "at 37° from c": 4.26}, "birefringence_at_long_wavelengths": 0.227, "birefringence_at_589_nm": 0.933, "abbe_number": null, "onset_of_direct_absorption_at_1_per_μm_eV": 1.32, "onset_above_band_gap_eV": 0.55, "onset_of_direct_absorption_at_10_per_μm_eV": 2.26, "direct_absorption_at_589_nm_per_μm": 3.3, "efficiency_of_an_ideal_solar_cell_0.5_μm_thick_by_direct_absorption_percent": 16.4}, "ground_state": {"method": "r²SCAN+rVV10", "program": "dft", "energy_above_hull_meV_per_atom": 42, "magnetic_order": "none"}, "notes_on_the_results": {"notes": ["Every transition is moved up by 0.25 eV, which makes the least direct gap 0.86 eV, as in HSE06. The band gap in HSE06 is 0.77 eV, and without phonons nothing is absorbed between the two.", "The transition across r²SCAN+rVV10's least direct gap, at the zone-boundary point k = (1, 0, 0), is weak: its Kane energy 2|p|²/m is 0.25 eV, as a mean over polarisations. The first transition at that point whose mean Kane energy is 1 eV or more lies 2.06 eV higher.", "Direct absorption that is under 1 per μm, but can still matter in a thick piece, begins at the least direct gap of 0.86 eV.", "Some polarisation reaches 1 per μm at 0.93 eV, and at 2.10 eV all of them do, a spread of 1.17 eV. The first polarisation lies at 6° from c and the last at 10° from a, 67° apart. In between, the strongest absorption falls back to 1.9 per μm, at 1.64 eV.", "Up to 8 eV, the mean ε₂, smoothed, has a peak of 15 at 4.2 eV.", "Light of 589 nm lies above the direct gap, so the index there is the real part of a complex one, which we haven't tested and which can change fast with the wavelength. The mean index rises by 0.2357 from 656 to 486 nm, for an Abbe number of 11.6, which doesn't count, since the crystal absorbs at or near those wavelengths.", "Sunlight (AM1.5G) offers 56.1 mA/cm² above the band gap of 0.77 eV, of which a film 500 nm thick on a mirror, with no reflection at its front, absorbs 36.9 by direct transitions. With only the radiative loss of a perfect absorber with that gap, a film's efficiency would be 16.4%.", "The onsets share the error of HSE06's gap. In our tests on 27 semiconductors to which it gave under 1 eV, HSE06 missed the measured gap by 0.2 eV on average.", "The remaining notes are on the crystal's structure and ground state.", "At its size, the gap in r²SCAN+rVV10 is typically 20 to 40% too narrow, by our tests, and can be under half the real one."]}, "run_times": {"this_property": ["HSE06 single point with band energies (9 atoms, 80 k-points, bands at 5 k-points): 33 s on 16 vCPUs (AMD EPYC).", "r²SCAN+rVV10 single point with independent-particle optics, 2 runs (9 atoms, 160 k-points): 32 s (1 k-point for the optics, 29 empty bands) and 14 min (57 empty bands) on 4 vCPUs (AMD EPYC).", "Together these used 66 vCPU-minutes."]}}